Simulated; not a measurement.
{"formula": "RbClO3", "space_group": "R3m", "property": "relaxed structure and ground state", "method": {"name": "optB86b-vdW", "program": "VASP 6.6.1", "in_general": "The crystal is relaxed with density functional theory in VASP, a plane-wave PAW code, using optB86b-vdW, a nonlocal van der Waals functional, with spin. DFT starts from a learned potential's guess (PET-MAD or PET-OMat) where that lies near the starting structure, and from the starting structure too where the guess goes far. A few collinear magnetic orders are tried wherever a moment survives, and the relaxation keeps the starting symmetry unless such an order lowers it. All this is at 0 K, for perfectly ordered crystals, without zero-point energy, spin–orbit coupling or a Hubbard U. VASP gives the energies, forces and stresses, and our own optimiser moves the atoms and the cell, with the stress corrected for the finite cutoff."}, "values": {"volume_Å3_per_atom": 17.05, "density_g_per_cm3": 3.29, "formation_energy_eV_per_atom": -0.873, "band_gap_eV": 5.03, "least_direct_gap_eV": 5.03, "magnetic_order": "none"}, "structure": {"cell": {"a": 6.047, "c": 8.079}, "sites": [["Rb", "3a", 0, 0, 0], ["Cl", "3a", 0, 0, 0.4639], ["O", "9b", 0.1336, 0.8664, 0.3921]], "relaxed_in": "optB86b-vdW", "starting_structure": "a measured one from the Crystallography Open Database", "before_relaxation": {"space_group": "R3m", "cell": {"a": 6.092, "c": 8.173}, "sites": [["Rb", "3a", 0, 0, 0], ["Cl", "3a", 0, 0, 0.4668], ["O", "9b", 0.1296, 0.8704, 0.3981]]}}, "measured": ["Measured at an unlisted temperature: a = 6.092 Å and c = 8.173 Å (Brunton, Materials Research Bulletin 8, 791, 1973; COD 1524107). The relaxed volume is 2.6% smaller. In the measured cell, the relaxed fractional coordinates put every atom within 0.05 Å of its measured place."], "notes_on_the_results": {"notes": ["Relaxed RbClO₃: space group R3m, 5 atoms in the primitive cell, 17.05 Å³ per atom, 3.29 g/cm³", "Neighbours: Rb has 12 O (3 at 3.05, 6 at 3.08 and 3 at 3.46 Å) [distorted RbO₁₂ cuboctahedron]. Cl has 3 O at 1.52 Å. O has 1 Cl at 1.52 Å and 4 Rb (1 at 3.05, 2 at 3.08 and 1 at 3.46 Å). The shortest Rb–Cl distance is 3.65 Å.", "Formation energy: −0.873 eV per atom, from bcc Rb (space group Im-3m), Cl₂ molecules and O₂ molecules.", "Magnetism: no moments survive from a start with parallel spins.", "Band gap (optB86b-vdW): 5.03 eV, direct, at the zone-boundary point k = (0, 0, 1.5). Here k is in the reciprocal axes of the conventional cell."]}, "run_times": {"this_calculation": ["VASP, optB86b-vdW single point, 2 runs (5 atoms): 22 s (54 k-points, spin-polarised, light settings) and 24 s (256 k-points) on 16 vCPUs (Intel Xeon).", "The learned potential PET-OMat, finite-difference Hessian to precondition DFT's relaxation (5 atoms): 12 s on 4 vCPUs (Intel Xeon).", "VASP, optB86b-vdW relaxation (5 atoms, 54 k-points, 3 steps): 28 s on 16 vCPUs (AMD EPYC).", "VASP, optB86b-vdW single point with band energies (5 atoms, 108 k-points, bands at 103 k-points): 24 s on 16 vCPUs (AMD EPYC).", "Together these used 27 vCPU-minutes."]}}